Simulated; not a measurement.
{"step": "H in the N vacancy → the vacancy + H on a nearby anion, in a cell of charge +2", "site": "a vacancy of N", "place": "3.4 Å into the amorphous Si₃N₄ from interface 1, the metal face, (0001), of Al₀.₂₅Ga₀.₇₅N under Si₃N₄", "stack": "Si₃N₄ on the polar faces of Al₀.₂₅Ga₀.₇₅N", "series": ["the reactions of one N vacancy (at N262, a vacancy of N) in a stack of Si₃N₄ on the polar faces of Al₀.₂₅Ga₀.₇₅N, by the reagent", "the step H in the N vacancy → the vacancy + H on a nearby anion, in a cell of charge +2, at the N vacancy of amorphous Si₃N₄ in a stack of Si₃N₄ on the polar faces of Al₀.₂₅Ga₀.₇₅N, by its depth at interface 1, the metal face, (0001), of Al₀.₂₅Ga₀.₇₅N under Si₃N₄", "H in the N vacancy → the vacancy + H on a nearby anion, in a cell of charge +2, at the vacancy that N262 leaves in a stack of Si₃N₄ on the polar faces of Al₀.₂₅Ga₀.₇₅N, and in stacks of the same bonding, by the channel's share of Al"], "model": "The clean cell has 292 atoms and is 11.5 × 11.5 Å in the plane. It repeats 12 Å of Al₀.₂₅Ga₀.₇₅N and 11 Å of amorphous Si₃N₄, with no vacuum. In the plane the Al₀.₂₅Ga₀.₇₅N has r²SCAN's lattice constant of GaN (a = 3.184 Å). About a quarter of each plane's cations are Al, at random, but its band edges are an ordered alloy's. The film is one small network of about 3.0 g/cm³, which stands in for the glass. 10% of its atoms are H, which its band edges and permittivity leave out. Interface 1 has ten Ga–N and three Al–N bonds to the film. Interface 2 has seven N–Si bonds to the film, with three threefold N atoms left unbonded to it. Both faces' bonding was chosen by counting electrons, to fill every bond and to offset the crystal's polarisation. In r²SCAN the highest filled level, which lies mostly on N in the film, is 0.5 eV over the channel's valence edge. The cell has one twofold N atom, five fourfold N atoms and one fivefold Si atom. The cell has the bonds of a model of Si₃N₄ on the polar faces of GaN. That is one of 48 networks that were annealed by switching bonds under a model of springs, with 21 H atoms on chosen sorts of site. The learned potential PET-MAD relaxed the lowest, and r²SCAN chose among eight for a low energy, a clean gap, a small field in the channel and a usual density. The cell was aged until 47 anneals and pushes with PET-MAD proposed nothing that r²SCAN put 0.01 eV lower. r²SCAN then relaxed its atoms and its period. A real interface has many local structures, and this is only one.", "method": "Plane-wave PAW DFT in our DFT code, with waves that fade out about a cutoff of 510 eV and end at 561, the one k-point (¼, ¼, ¼) and 0.01 eV of Gaussian smearing. A model of springs sketched routes for this step, with its possible partners and the sides from which they meet. A learned potential followed those, and proposed 4 routes. The meta-GGA r²SCAN took a single point at each one's top, and relaxed the ends of the lowest 3, with all atoms free in a fixed lattice. It ran a climbing-image nudged elastic band of five inner images on 1 of them. The screened hybrid HSE06 then relaxed that route's ends and band again. The values in the double range-separated hybrid HISS are single points on HSE06's structures. A charge's periodic images are removed by this study's own solution of Komsa and Pasquarello's model for layered dielectrics. A band edge is the bulk's in the same functional, lined up by the potential in its layer. Every functional's start, top and end were solved with a search for lower electronic states. This is one step at one site of one model, and another mechanism can be lower. The energies have no vibrations, tunnelling or temperature.", "known_errors": "Against 10 measured activation energies of H₂'s reaction with dangling bonds and of the H's loss, with zero-point terms, HSE06 was 0.35 eV off on average (16% of their size). That missed our marks, but beat predicting no change between like cases. The others' mean misses were: HISS 0.36 eV (17%), r²SCAN 0.39 eV (18%). At the Si and Ge of a channel, its barriers counted from H₂ in the gas were on average 0.33 eV too low (21%), and its energies to free an H atom 0.48 eV too high (18%). Some of the measured barriers count from H₂ dissolved in the oxide, which could move that first error by 0.1 eV (6%) either way. Those are all in Si, SiGe, SiC or SiO₂, and no other material's, passivant's or step's energy was checked. In 162 cases drawn at random, a wider search from another seed found a top over 0.1 eV lower in r²SCAN for 11, by up to 1.05 eV (65% of its barrier). In 124 cases, VASP's r²SCAN barrier on the same structures differed by 0.01 eV on average (0.9%).", "conventions": "The reaction energy is the end's less the start's. Each is this route's own local minimum, with the reactants or the products side by side, and their lowest form can lie well under it. Atoms keep their numbers in the clean stack, but for added ones and the site's own H, which follow those, and z runs across the layers. Each near atom is given in one periodic image, so a bond may cross the cell's edge. An IAO charge is an atom's charge in our DFT code's intrinsic atomic orbitals. This thin cell's gap is wider than the bulk's, so it can hold a carrier on atoms that it would leave in a thick layer.", "bonds_in_HSE06": {"broken": ["Si202–H293", "Si225–H293"], "formed": ["Si202–Si225", "N253–H293"]}, "barrier_eV": {"HSE06": 1.5, "HISS": 1.76, "r²SCAN": 1.47}, "reverse_barrier_eV": {"HSE06": 1.92, "HISS": 2.1, "r²SCAN": 1.79}, "reaction_energy_eV": {"HSE06": -0.41, "HISS": -0.34, "r²SCAN": -0.33}, "agreement_of_the_functionals": {"spread_of_the_barrier": "0.29 eV, or 19% of HSE06's barrier", "all_give_the_reaction_energy_one_sign": true}, "paths": {"HSE06": {"distance_along_it_angstrom": [0.0, 0.62, 1.26, 1.66, 2.18, 2.65, 3.03], "uncorrected_energy_eV": [0.0, 0.47, 1.5, 0.7, -0.02, -0.37, -0.44], "lengths_angstrom": {"Si198–H293": [2.94, 2.66, 2.31, 2.16, 2.24, 2.34, 2.39], "Si202–Si225": [3.18, 3.13, 2.97, 2.83, 2.71, 2.66, 2.64], "Si202–H293": [1.7, 2.16, 2.53, 2.76, 3.07, 3.43, 3.69], "Si225–H293": [1.74, 1.63, 1.89, 2.17, 2.52, 2.87, 3.09], "N253–H293": [2.85, 2.29, 1.54, 1.09, 1.03, 1.02, 1.02]}}, "r²SCAN": {"distance_along_it_angstrom": [0.0, 0.65, 1.26, 1.65, 2.13, 2.61, 3.01], "uncorrected_energy_eV": [0.0, 0.52, 1.46, 0.76, 0.09, -0.27, -0.35], "lengths_angstrom": {"Si198–H293": [2.93, 2.64, 2.32, 2.17, 2.23, 2.34, 2.39], "Si202–Si225": [3.17, 3.12, 2.95, 2.83, 2.71, 2.66, 2.63], "Si202–H293": [1.71, 2.18, 2.54, 2.76, 3.06, 3.42, 3.69], "Si225–H293": [1.72, 1.63, 1.89, 2.16, 2.5, 2.86, 3.1], "N253–H293": [2.84, 2.26, 1.54, 1.1, 1.03, 1.02, 1.02]}}}, "hydrogen's_vibrations_in_r²SCAN": {"moving_atoms_with_all_others_held": ["H293"], "harmonic_modes_per_cm": {"start": [800, 1110, 1301], "top": ["1273i", 936, 1148], "end": [817, 1088, 3286]}, "zero_point_energy_to_add_eV": {"barrier": {"H": -0.07, "D": -0.049}, "reverse_barrier": {"H": -0.193, "D": -0.136}, "reaction_energy": {"H": 0.123, "D": 0.087}}}, "rates": {"about": "Estimates as (kT/h) exp(−barrier/kT), with any zero-point term above, and with no entropy or tunnelling. They are for atoms that already lie as at that end, so the supply of a reactant isn't in them. A barrier under 0.15 eV has none, nor has a path with no top between its ends, or an end that is held or that lies over a dip. The isotope ratio is from the harmonic partition functions of the modes above. An error of 0.1 eV is a factor of 18 at 125 °C, and of 6 at 400 °C.", "forward at 125 °C": {"log10_per_second": {"HSE06": -5.2, "HISS": -8.5, "r²SCAN": -4.8}, "spread_in_decades": 3.7, "rate_over_that_with_D_for_every_moving_H": 1.9}, "forward at 400 °C": {"log10_per_second": {"HSE06": 2.4, "HISS": 0.5, "r²SCAN": 2.7}, "spread_in_decades": 2.2, "rate_over_that_with_D_for_every_moving_H": 1.6}, "reverse at 125 °C": {"log10_per_second": {"HSE06": -8.9, "HISS": -11.2, "r²SCAN": -7.3}, "spread_in_decades": 3.9, "rate_over_that_with_D_for_every_moving_H": 5.3}, "reverse at 400 °C": {"log10_per_second": {"HSE06": 0.2, "HISS": -1.1, "r²SCAN": 1.2}, "spread_in_decades": 2.3, "rate_over_that_with_D_for_every_moving_H": 2.7}}, "electrons_in_HSE06": {"gap of Al₀.₂₅Ga₀.₇₅N, eV": 3.72, "start": {"iao_charges": {"H293": -0.2, "Si202": 1.42, "Si225": 1.45, "Si198": 1.47, "N253": -1.08}, "localised orbitals over the valence edge of Al₀.₂₅Ga₀.₇₅N": [{"eV": 2.96, "spin": "both", "filling": 0.0, "largest_shares": {"H293": 0.23, "Si225": 0.2, "Si202": 0.18, "N275": 0.06}}]}, "top": {"iao_charges": {"H293": 0.11, "Si202": 1.28, "Si225": 1.17, "Si198": 1.47, "N253": -1.01}, "localised orbitals over the valence edge of Al₀.₂₅Ga₀.₇₅N": [{"eV": 2.95, "spin": "both", "filling": 0.0, "largest_shares": {"Si202": 0.33, "H293": 0.16, "Si225": 0.08, "N247": 0.06}}]}, "end": {"iao_charges": {"H293": 0.32, "Si202": 1.11, "Si225": 1.09, "Si198": 1.48, "N253": -0.92}, "localised orbitals over the valence edge of Al₀.₂₅Ga₀.₇₅N": [{"eV": 4.37, "spin": "both", "filling": 0.0, "largest_shares": {"Si225": 0.2, "Si202": 0.19, "N275": 0.04, "N284": 0.03}}]}}, "ends_in_HSE06": {"start": [{"atom": "H293", "bonds_angstrom": {"Si202": 1.703, "Si225": 1.738}, "bond_angles_degrees": [135.3]}, {"atom": "Si202", "bonds_angstrom": {"N289": 1.681, "N247": 1.689, "N284": 1.701, "H293": 1.703}, "bond_angles_degrees": [100.0, 106.6, 106.6, 113.2, 114.9, 115.5]}, {"atom": "Si225", "bonds_angstrom": {"N287": 1.672, "N255": 1.695, "N275": 1.712, "H293": 1.738}, "bond_angles_degrees": [104.5, 105.3, 105.7, 106.0, 109.7, 124.0]}, {"atom": "Si198", "bonds_angstrom": {"N243": 1.681, "N253": 1.698, "N238": 1.709, "N133": 1.98}, "bond_angles_degrees": [97.1, 98.8, 99.6, 113.9, 117.2, 122.5]}, {"atom": "N253", "bonds_angstrom": {"Si198": 1.698, "Si211": 1.724, "Ga149": 1.952}, "bond_angles_degrees": [90.0, 105.9, 127.2]}], "end": [{"atom": "H293", "bonds_angstrom": {"N253": 1.02}}, {"atom": "Si202", "bonds_angstrom": {"N247": 1.726, "N289": 1.747, "N284": 1.761, "Si225": 2.637}, "bond_angles_degrees": [86.1, 98.8, 100.5, 108.8, 126.6, 129.5]}, {"atom": "Si225", "bonds_angstrom": {"N287": 1.708, "N255": 1.753, "N275": 1.814, "Si202": 2.637}, "bond_angles_degrees": [98.2, 100.4, 100.6, 101.8, 110.9, 138.3]}, {"atom": "Si198", "bonds_angstrom": {"N243": 1.659, "N238": 1.683, "N253": 1.787, "N133": 1.897}, "bond_angles_degrees": [98.7, 99.6, 100.7, 113.9, 118.1, 119.6]}, {"atom": "N253", "bonds_angstrom": {"H293": 1.02, "Si198": 1.787, "Si211": 1.821, "Ga149": 2.058}, "bond_angles_degrees": [87.4, 106.8, 108.9, 109.7, 113.8, 126.3]}]}, "near_atoms_in_HSE06_angstrom": {"start": {"H293": [-0.65, -0.02, 0.92], "N253": [0.7, -0.37, -1.56], "Si225": [0.74, -0.51, 1.84], "Si198": [-0.88, -0.89, -1.88], "N275": [1.85, -1.32, 0.82], "Si202": [-2.22, 0.52, 1.29], "Si211": [2.01, -1.31, -0.94], "N238": [-2.24, 0.11, -1.62], "H156": [0.11, 2.82, -0.68], "N242": [1.48, 2.5, 0.52], "N255": [1.14, 0.83, 2.8], "H170": [-0.2, -3.03, 1.11], "N287": [0.15, -1.67, 2.9], "N243": [-1.2, -2.53, -1.71], "N289": [-2.59, 2.06, 0.73], "N284": [-3.44, -0.51, 0.72], "Ga149": [1.03, -0.21, -3.48], "N247": [-2.1, 0.64, 2.97], "N151": [1.56, -2.95, -1.6], "Si208": [-0.06, -3.63, -1.16], "Si200": [-3.71, -0.56, -1.0], "N133": [-0.87, -0.79, -3.86], "N276": [3.61, -0.98, -1.49], "Ga147": [-2.34, 0.54, -3.53], "N135": [1.37, 1.63, -3.84], "Ga146": [-1.39, -2.74, -3.62]}, "top, those over 0.1 Å from the start": {"H293": [0.0, 0.0, 0.0], "N253": [0.6, -0.37, -1.37], "Si225": [0.62, -0.47, 1.73]}, "end, those over 0.1 Å from the start": {"H293": [0.76, 0.59, -1.15], "Si225": [0.44, -0.45, 1.74], "Si202": [-2.0, 0.44, 1.29], "Si211": [2.07, -1.36, -0.87], "Ga149": [1.04, -0.22, -3.58]}}, "run_times": ["r²SCAN relaxation in our DFT code (292 atoms): 58 s on 16 vCPUs (AMD EPYC).", "r²SCAN single point with a search for lower states in our DFT code, 4 runs (292 atoms): 137 to 302 s each on 16 vCPUs (AMD EPYC, Intel Xeon).", "sketches of the reaction's routes from a model of springs: 6 s on 2 vCPUs (AMD EPYC).", "searches for saddles and their ends with a learned potential, and not DFT (292 atoms): 25 s on one shared H100.", "r²SCAN single point in our DFT code, 4 runs (292 atoms): 65 to 111 s each on 16 vCPUs (AMD EPYC 9755, Intel Xeon 6975P-C).", "r²SCAN relaxation of a reaction's end in our DFT code, 6 runs (292 atoms): 88 to 136 s each on 16 vCPUs (AMD EPYC, Intel Xeon).", "r²SCAN elastic band in our DFT code (292 atoms): 972 s on 16 vCPUs (Intel Xeon).", "HSE06 relaxation in our DFT code (292 atoms): 342 s on 16 vCPUs (AMD EPYC).", "HSE06 single point with a search for lower states in our DFT code (292 atoms): 37 s on one H200.", "HSE06 relaxation of a reaction's end in our DFT code, 2 runs (292 atoms): 537 to 681 s each on 16 vCPUs (Intel Xeon).", "HSE06 elastic band in our DFT code (292 atoms): 3,347 s on 32 vCPUs (AMD EPYC 9755).", "HSE06 single point with a search for lower states in our DFT code, 3 runs (292 atoms): 36 to 40 s each on one H100.", "HISS single point with a search for lower states in our DFT code, 3 runs (292 atoms): 50 to 51 s each on one H100.", "HISS single point with a search for lower states in our DFT code (292 atoms): 59 s on one H200.", "r²SCAN displacements of hydrogen in our DFT code, 3 runs (292 atoms): 235 to 344 s each on 16 vCPUs (AMD EPYC 9755, Intel Xeon)."]}